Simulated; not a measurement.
{"title": "Selective deposition: Mo(cht)(CO)₃ [tricarbonyl(cycloheptatriene)molybdenum] on a layer of the inhibitor AcOH [acetic acid] on amorphous Si₃N₄ with 4.3 NH₂ and 4.3 NH per nm²", "layer": {"each_molecule_binds_by": "AcOH + NH₂* → C₂H₃O₂* + NH₃", "molecules_in_the_full_cell": 5, "molecules_per_nm2": 4.3, "note": "The layer is taken as given here, whether or not it would form and last at a process's temperature."}, "notation": "A star marks what is bound to the surface, and an inhibitor's group is written as its formula in square brackets.", "series": [{"series": "Selective deposition: Mo(cht)(CO)₃ [tricarbonyl(cycloheptatriene)molybdenum] on a layer of AcOH [acetic acid] on each surface", "what_changes": "the surface"}, {"series": "Selective deposition: each precursor on a layer of AcOH [acetic acid] on amorphous Si₃N₄ with 4.3 NH₂ and 4.3 NH per nm²", "what_changes": "the precursor"}, {"series": "Selective deposition: Mo(cht)(CO)₃ [tricarbonyl(cycloheptatriene)molybdenum] on a layer of each inhibitor on amorphous Si₃N₄ with 4.3 NH₂ and 4.3 NH per nm²", "what_changes": "the inhibitor"}], "method": {"slab": "The slab was cut from a glass that learned NEP potentials quenched from the melt, and that r²SCAN+rVV10 relaxed to zero stress. Its lower part is held, and the cut bonds there are capped with H. The learned PET-MAD-S 1.6 annealed both the glass and the slab's top, and r²SCAN+rVV10 then chose among several forms. Learned potentials proposed the layer's packing. For this record DFT relaxed all but the 39 held atoms of the slab's 125 (Si₃₁C₁₀H₃₃N₄₁O₁₀), in a periodic cell of 10.73 by 10.87 Å at 87° (1.16 nm²) that is 30 Å high. Those atoms and that height are the full layer's.", "dft": "Plane-wave PAW DFT, with a cutoff of 540 eV (around which the plane waves fade out), the Γ point alone, Gaussian smearing of 0.01 eV and a dipole correction. Each gas is one molecule in a box, at the same cutoff. Structures were converged on r²SCAN+rVV10's own forces, to 0.05 eV/Å, or at worst 0.1, unless a doubt says otherwise, by our optimiser, in which a learned potential only chooses the next point. Each energy is then a single point with a search for lower electronic states, magnetic ones included. The values in HSE06-D3(BJ), optB88-vdW, rev-vdW-DF2 and ωB97M-V are such single points on r²SCAN+rVV10's structures, and not those methods' own minima or saddles.", "search": "The structures were proposed by the potential PET-MAD (PET-MAD-S 1.6, learned from r²SCAN without spin), with D3(BJ) added. For binding, the whole precursor was dropped on the layer from up to 32 starts, and the lowest were briefly annealed with the layer. A reaction's own start counts as bound too, unless the potential's way in to it has a hump that would hinder it. A lower start behind such a hump is noted, or listed as a reaction if it binds by over 1.8 eV. Each search's energies count from the lowest, in DFT, of a few forms of the layer alone, among them any lower one that it had itself made. These reactions were searched, unless a note says otherwise: the sort that is fastest on the clean face and up to two others, at the roomiest places that the layer leaves, and the likeliest of a few sorts of attack on the inhibitor. For each, the precursor was lowered into the layer from up to 32 starts, held with its bonds half made, and annealed. The lowest structures were climbed to saddles, or scanned along those bonds. Where the top was low, the precursor was also drawn back out by stages, to look for a higher point on its way in. DFT then converged the best path's top and its products, but didn't follow the path between them. A saddle has a negative curvature in DFT along the reacting bonds, and may have soft unstable motions besides. Where none was reached, the top is a structure that springs held, without the springs' energy, which can lie above or below the true saddle. Where the way in has a top too, the values are for the one whose free energy at 500 K is estimated to be higher, and each rate takes whichever is higher by its own method and temperature. A second learned potential also annealed some of the best structures, and its structure is used where DFT found that clearly lower. Where that had lowered a saddle much, its products were also relaxed from there, and are given if they're clearly lower. A lower pose or path, or another reaction altogether, may exist.", "states": "All of these are r²SCAN+rVV10's, unless a key names another method. An atom's number is its place in the cell, and a bonded neighbour is any atom within about 1.3 times the sum of the covalent radii, which at a saddle can be a mere contact. Energies count from the surface before the step, with any arriving gas far away. A slab's gap and edges are those of the whole thin slab at its k-points, surface states and underside included, so they aren't the material's own. The dipole is the whole cell's, and is positive where its positive end is on top. The room above a site is the mean distance to the inhibitors' nearest heavy atom from points 1.5, 3 and 4.5 Å above it, each counted up to 6 Å. Positions are those of the precursor and the atoms that hold it, with the vacuum along +z.", "rates": "Rates are by transition-state theory, from each named method's energies on r²SCAN+rVV10's structures, with a value for each temperature. The spread is the range of the methods' logarithms. rev-vdW-DF2 and optB88-vdW are close kin, so their agreement shows little. Gases are ideal, with their translation, rigid rotation, symmetry number and spin. Calculated vibrations are r²SCAN+rVV10's harmonic ones, of the whole molecule and of the surface's light atoms that it engages. A small imaginary one counts as real, and any under 50 cm⁻¹ is raised to that. Estimated vibrations come from a rule of ours, which turns a gas's rigid motions into soft vibrations and is fitted to calculated ones, so their prefactors are only typical ones. On 919 calculated states, most of them outside that fit, it misses the free energy's thermal part by 12% on average (about 13-fold in a rate at 280 °C), and by far more with bulky ligands, so it's shifted to match a like calculated state where there is one. For a bulky precursor that is bonded or reacting on an insulator's layer, that shift instead comes from fits of ours to how tightly its structure is held, made on about 4,000 calculated states. With each face left out in turn, they miss those states' thermal part by 5% on average (about threefold in a rate at 250 °C). They're less sure in the most crowded states, and at a top that is no saddle. Every site is taken to cover 0.2 nm², to match the calculated one, to ignore its neighbours and to trap each molecule that strikes it while it's empty. Desorption follows from that by detailed balance. “At once” marks a constant over kT/h, about 10¹³ s⁻¹, where this theory fails and no spread is given. A reaction's rate is how fast an unreacted site is converted for good, if that were its only reaction. A product can fall back until its by-product leaves, or until a further step uses it up, which is assumed to take a second. Only the time that a site spends unreacted is counted, so a rate can exceed that step's. The rate includes the wait for a molecule, so it can't exceed the collisions, and methods that all reach that limit may still differ on the barrier. Tunnelling, other conformers and a weakly bound molecule's free gliding are left out, so the spread isn't the whole error. These are single steps on an ideal face, and not rates of growth."}, "known_errors": ["This method's transition states missed our check against measurements: r²SCAN+rVV10 put 18 of 19, mostly of small molecules on silicon and metals, lower against the gas than experiments do, and was off by 0.38 eV on average (76% of their mean size, or 3.7 decades in a rate at 250 °C), and rev-vdW-DF2 by 0.30 eV (59%). A second check judged r²SCAN+rVV10's mean errors by pass marks that we fixed beforehand. Its measurements are mostly of small molecules, and its desorptions mostly of weakly bound ones, near 200 K. The 55 free-energy barriers to desorption from metals were 22% off, mostly too high, which passes, but is no better than guessing one value for all (rev-vdW-DF2 was 30% off, mostly too low, and misses). Without Au and Ag r²SCAN+rVV10's error is 32%, which would miss. The 31 on bare oxides and graphite were 18% off, which passes (rev-vdW-DF2 was 29% off, and misses). The 20 prefactors of desorption were 1.5 decades off, mostly too high, which only just passes, but is no better than guessing one value for all. The 16 free-energy barriers to a first reaction on metals were 26% off, mostly too low, which misses (rev-vdW-DF2 was 26% off, mostly too low, and misses). The 14 free-energy barriers to a layer's decomposition on metals were 51% off, mostly too high, which misses, and is no better than guessing one value for all (rev-vdW-DF2 was 50% off, and misses). The worst was four times too high, in a perfect layer that left its fragments no free site, and 3 more layers gave no value. The 10 chances that a precursor reacts at a collision were 4.2 decades off, too high in 8, which misses, and is no better than guessing one value for all (rev-vdW-DF2 was 4.0 decades off, too high in 8, and misses). About half of those references are our estimates from the dose that saturates a face, whereas the calculation is for its best site. The 12 chances that H₂ or CH₄ reacts at a collision with a metal were 1.6 decades off, too high in 12, which passes (rev-vdW-DF2 was 1.0 decades off, too high in 10, and passes). The 43 full layers' densities were 27% off, which misses. On metals the outcome was right for 42 of 43 molecules that react on heating, and 18 of 27 that leave whole, which misses. Another 5 of its slowest cases hadn't ended. No rate was checked for a precursor of Mo, Ru or Hf, on a native oxide, or for any precursor on a layer.", "The layer is one packing in a small periodic cell, on an ideal slab, and a missing molecule repeats in every cell. A real layer has a range of gaps, and boundaries and dirt, and can spread aside to make room. A co-reactant can also change it, as by hydrolysing a silane's remaining ligands. So these numbers don't say whether a real film grows. No barrier in a layer has been checked against a measurement.", "Forty cases on layers were searched again, from another seed and with twice the effort. In r²SCAN+rVV10, 76 bound states moved by 0.06 eV on average (5% of the binding), and three were lower by 0.2 to 0.9 eV. 126 reactions' tops moved by 0.15 eV (13% of their mean distance from the gas's level): 12 were lower by 0.2 to 1.3 eV, and 14 higher by 0.2 to 1.0. So the fastest rate at 250 °C moved over a hundredfold on 17 of 75 faces. Both searches share their potentials and their rules for sites, and can miss the same path.", "Outside the rates, energies are electronic ones, extrapolated to no smearing, with no zero-point, thermal or entropy terms and no spin–orbit coupling. They hold for this slab and coverage, and the slab's size wasn't varied for this case.", "These are calculated steps on ideal slabs, and no forecast of whether or where a film grows, even where the methods agree. A rule that we built on such steps called 22 of 50 published cases of selective deposition rightly (44%), where always saying “no selectivity” gets 25.", "The Si₃N₄ slab isn't in its lowest form. The values here count from the slab as it was prepared, unless they say otherwise."], "doubts": ["This is one patch of 1.2 nm² of one glass, whose sites differ from each other and from other patches'. Its top has tetrahedra that share an edge, which may be unusually reactive."], "on_the_full_layer": {"the_layer_alone": {"room_above_the_roomiest_site_Å": 3.1, "gap_eV": {"r²SCAN+rVV10": 3.98, "HSE06-D3(BJ)": 4.91}, "band_edges_from_the_vacuum_eV": {"r²SCAN+rVV10": {"highest_filled": -5.24, "lowest_empty": -1.26}, "HSE06-D3(BJ)": {"highest_filled": -5.87, "lowest_empty": -0.96}}, "dipole_e_Å": 0.0}, "binding": {"value": {"quantity": "adsorption energy of the whole precursor, which is negative where it binds", "eV": {"r²SCAN+rVV10": -0.88, "HSE06-D3(BJ)": -0.88, "optB88-vdW": -1.07, "rev-vdW-DF2": -0.76, "ωB97M-V": -0.96}, "agreement": "The slab's 5 methods with dispersion agree on the sign, and span 0.31 eV, or 35% of r²SCAN+rVV10's value."}, "held_by": "no bond or hydrogen bond, going by distances", "shortest_distances_Å": {"its H to an inhibitor's O": 2.34}, "height_of_its_Mo_above_the_undisturbed_layer's_highest_heavy_atom_Å": 1.8, "bader_charge_of_the_bound_molecule_e": 0.0}, "reactions": [{"sort": "loss of its CO to the gas", "equation": "Mo(cht)(CO)₃ → Mo(cht)(CO)₂* + CO", "outcome": "Its products didn't keep their bonds as DFT relaxed them."}, {"sort": "an attack at a lone pair of the inhibitor's O", "equation": "[C₂H₃O₂]* + Mo(cht)(CO)₃ → [C₂H₃O₂]Mo(cht)(CO)₂* + CO", "outcome": "DFT converged a saddle. On the way in between the inhibitors, the potential found no hump that lay above both its own top of the reaction and a level 1.1 eV under the gas.", "doubts": ["Some of these results are doubtful; see the notes after them."], "values": [{"quantity": "energy of the saddle, from the layer and the gas apart", "eV": {"r²SCAN+rVV10": 0.97, "HSE06-D3(BJ)": 1.01, "optB88-vdW": 0.76, "rev-vdW-DF2": 1.08, "ωB97M-V": 0.84}, "agreement": "The slab's 5 methods with dispersion agree on the sign, and span 0.32 eV, or 33% of r²SCAN+rVV10's value."}, {"quantity": "barrier, from the bound precursor to the saddle", "eV": {"r²SCAN+rVV10": 1.85, "HSE06-D3(BJ)": 1.89, "optB88-vdW": 1.83, "rev-vdW-DF2": 1.84, "ωB97M-V": 1.8}, "agreement": "The slab's 5 methods with dispersion span 0.09 eV, or 5% of r²SCAN+rVV10's value."}, {"quantity": "reaction energy with all the products on the surface, from the layer and the gas apart", "eV": {"r²SCAN+rVV10": 0.6, "HSE06-D3(BJ)": 0.56, "optB88-vdW": 0.37, "rev-vdW-DF2": 0.69, "ωB97M-V": 0.27}, "agreement": "The slab's 5 methods with dispersion agree on the sign, and span 0.42 eV, or 70% of r²SCAN+rVV10's value."}, {"quantity": "reaction energy with its last product in the gas, from the layer and the gas apart", "eV": {"r²SCAN+rVV10": 0.8, "HSE06-D3(BJ)": 0.73, "optB88-vdW": 0.6, "rev-vdW-DF2": 0.86, "ωB97M-V": 0.48}, "agreement": "The slab's 5 methods with dispersion agree on the sign, and span 0.38 eV, or 48% of r²SCAN+rVV10's value."}], "states": [{"state": "the reaction's top", "energy_eV": 0.97, "lengths_Å": {"Mo126–O101": 2.38, "Mo126–C142": 2.71}, "height_of_its_Mo_above_the_undisturbed_layer's_highest_heavy_atom_Å": 1.4, "bonded_neighbours_Å": {"O101": "C99 1.22, Mo126 2.38", "Mo126": "8 C at 1.91 to 2.70, O101 2.38", "C142": "O143 1.14"}, "bader_charges_e": {"O101": -1.24, "Mo126": 1.42, "C142": 1.09}, "gap_eV": {"r²SCAN+rVV10": 2.16, "HSE06-D3(BJ)": 2.84}, "dipole_e_Å": -0.57}, {"state": "the products on the surface", "energy_eV": 0.6, "lengths_Å": {"Mo126–O101": 2.22, "Mo126–C142": 6.05}, "height_of_its_Mo_above_the_undisturbed_layer's_highest_heavy_atom_Å": 1.1, "bonded_neighbours_Å": {"O101": "C99 1.23, Mo126 2.22", "Mo126": "8 C at 1.93 to 2.51, O101 2.22", "C142": "O143 1.13"}, "bader_charges_e": {"O101": -1.25, "Mo126": 1.4, "C142": 1.21}, "gap_eV": {"r²SCAN+rVV10": 2.43, "HSE06-D3(BJ)": 3.2}, "dipole_e_Å": -0.57}, {"state": "the surface without what leaves", "energy_eV": 0.8, "lengths_Å": {"Mo126–O101": 2.23}, "height_of_its_Mo_above_the_undisturbed_layer's_highest_heavy_atom_Å": 1.1, "bonded_neighbours_Å": {"O101": "C99 1.22, Mo126 2.23", "Mo126": "8 C at 1.92 to 2.53, O101 2.23"}, "bader_charges_e": {"O101": -1.25, "Mo126": 1.4}, "gap_eV": {"r²SCAN+rVV10": 2.4, "HSE06-D3(BJ)": 3.22}, "dipole_e_Å": -0.4}], "positions_Å": {"the reaction's top": "C99 6.80 7.64 15.09; O101 7.80 7.92 15.73; Mo126 8.04 8.21 18.08; C127 8.83 10.46 19.87; C128 8.80 10.78 18.41; C129 7.72 10.64 17.58; C130 6.46 10.00 17.83; C131 6.10 9.18 18.92; C132 6.93 8.71 19.96; C133 8.29 9.06 20.14; H134 9.86 10.50 20.22; H135 8.27 11.21 20.45; H136 9.69 11.23 17.97; H137 7.84 11.01 16.57; H138 5.72 10.12 17.05; H139 5.10 8.76 18.88; H140 6.51 7.92 20.58; H141 8.80 8.51 20.92; C142 10.36 8.70 16.75; O143 11.42 8.94 17.12; C144 7.30 6.45 18.12; O145 6.84 5.38 18.11; C146 9.55 7.16 18.73; O147 10.39 6.53 19.23"}, "notes_on_the_results": {"doubts": ["Its saddle wasn't followed down to the reactants and the products."]}}], "not_searched": ["The clean face's reaction N–H* + Mo(cht)(CO)₃ → N–Mo(CO)₃(cht·H)* wasn't searched here."], "rates": {"celsius": [150, 250, 350], "gas_pressure_Pa": 10, "log10_collisions_with_a_site_per_second": [4.2, 4.1, 4.1], "the_whole_molecule": {"vibrations": "estimated", "entropy_of_adsorption_J_per_mol_K_at_250_C_and_1_bar": -192, "desorption": {"log10_prefactor_per_second_at_250_C": 17.9, "arrhenius_activation_energy_eV_at_250_C": {"r²SCAN+rVV10": 0.76, "rev-vdW-DF2": 0.65, "optB88-vdW": 0.96, "HSE06-D3(BJ)": 0.77, "ωB97M-V": 0.85}, "log10_rate_constant_per_second": {"r²SCAN+rVV10": [8.8, 10.6, 11.8], "rev-vdW-DF2": [10.2, 11.7, 12.7], "optB88-vdW": [6.5, 8.7, 10.2], "HSE06-D3(BJ)": [8.8, 10.5, 11.7], "ωB97M-V": [7.8, 9.8, 11.1], "spread": [3.7, 3.0, 2.5]}}, "log10_share_of_sites_taken_if_it_did_not_react": {"r²SCAN+rVV10": [-4.6, -6.4, -7.6], "rev-vdW-DF2": [-6.0, -7.6, -8.6], "optB88-vdW": [-2.3, -4.6, -6.1], "HSE06-D3(BJ)": [-4.6, -6.4, -7.6], "ωB97M-V": [-3.6, -5.6, -6.9], "spread": [3.7, 3.0, 2.5]}}, "reactions": [{"equation": "[C₂H₃O₂]* + Mo(cht)(CO)₃ → [C₂H₃O₂]Mo(cht)(CO)₂* + CO, where the inhibitor's group is in square brackets", "vibrations": "calculated and estimated", "over_its_transition_state_from_the_bound_molecule": {"log10_prefactor_per_second_at_250_C": 13.1, "arrhenius_activation_energy_eV_at_250_C": {"r²SCAN+rVV10": 1.82, "rev-vdW-DF2": 1.81, "optB88-vdW": 1.8, "HSE06-D3(BJ)": 1.86, "ωB97M-V": 1.77}, "log10_rate_constant_per_second": {"r²SCAN+rVV10": [-8.6, -4.5, -1.7], "rev-vdW-DF2": [-8.5, -4.4, -1.6], "optB88-vdW": [-8.4, -4.3, -1.5], "HSE06-D3(BJ)": [-9.1, -4.9, -2.0], "ωB97M-V": [-8.0, -4.0, -1.3], "spread": [1.1, 0.9, 0.7]}}, "log10_reverse_rate_constant_per_second": {"r²SCAN+rVV10": [8.5, 9.3, 9.9], "rev-vdW-DF2": [8.3, 9.2, 9.7], "optB88-vdW": [8.2, 9.1, 9.7], "HSE06-D3(BJ)": [7.5, 8.5, 9.2], "ωB97M-V": [6.2, 7.5, 8.3], "spread": [2.3, 1.8, 1.6]}, "desorption_of_its_by_product": "at once", "log10_chance_that_a_colliding_molecule_reacts_before_it_leaves": {"r²SCAN+rVV10": [-17.4, -15.1, -13.4], "rev-vdW-DF2": [-18.7, -16.1, -14.3], "optB88-vdW": [-14.9, -13.0, -11.7], "HSE06-D3(BJ)": [-17.9, -15.4, -13.7], "ωB97M-V": [-15.8, -13.8, -12.3], "spread": [3.8, 3.1, 2.6]}, "log10_rate_per_site_per_second": {"r²SCAN+rVV10": [-13.2, -10.9, -9.3], "rev-vdW-DF2": [-14.5, -11.9, -10.2], "optB88-vdW": [-10.8, -8.9, -7.6], "HSE06-D3(BJ)": [-13.7, -11.3, -9.6], "ωB97M-V": [-11.6, -9.6, -8.2], "spread": [3.7, 3.0, 2.6]}}]}}, "on_the_layer_with_one_molecule_missing": {"the_layer_alone": {"room_above_the_roomiest_site_Å": 3.6, "gap_eV": {"r²SCAN+rVV10": 4.02, "HSE06-D3(BJ)": 4.93}, "band_edges_from_the_vacuum_eV": {"r²SCAN+rVV10": {"highest_filled": -5.16, "lowest_empty": -1.15}, "HSE06-D3(BJ)": {"highest_filled": -5.79, "lowest_empty": -0.87}}, "dipole_e_Å": 0.08}, "binding": {"value": {"quantity": "adsorption energy of the whole precursor, which is negative where it binds", "eV": {"r²SCAN+rVV10": -0.86, "HSE06-D3(BJ)": -0.89, "optB88-vdW": -1.06, "rev-vdW-DF2": -0.74, "ωB97M-V": -0.96}, "agreement": "The slab's 5 methods with dispersion agree on the sign, and span 0.32 eV, or 37% of r²SCAN+rVV10's value."}, "held_by": "no bond or hydrogen bond, going by distances", "shortest_distances_Å": {"its O to an inhibitor's H": 2.38}, "height_of_its_Mo_above_the_undisturbed_layer's_highest_heavy_atom_Å": 1.3, "bader_charge_of_the_bound_molecule_e": -0.01}, "reactions": [{"sort": "loss of its CO to the gas", "equation": "Mo(cht)(CO)₃ → Mo(cht)(CO)₂* + CO", "outcome": "DFT converged a saddle, which in the learned potential leads from the whole precursor to the products. On the way in between the inhibitors, the potential found no hump that lay above both its own top of the reaction and a level 1.1 eV under the gas.", "values": [{"quantity": "energy of the saddle, from the layer and the gas apart", "eV": {"r²SCAN+rVV10": 0.81, "HSE06-D3(BJ)": 0.85, "optB88-vdW": 0.64, "rev-vdW-DF2": 1.07, "ωB97M-V": 0.46}, "agreement": "The slab's 5 methods with dispersion agree on the sign, and span 0.61 eV, or 75% of r²SCAN+rVV10's value."}, {"quantity": "barrier, from the bound precursor to the saddle", "eV": {"r²SCAN+rVV10": 1.67, "HSE06-D3(BJ)": 1.74, "optB88-vdW": 1.7, "rev-vdW-DF2": 1.81, "ωB97M-V": 1.42}, "agreement": "The slab's 5 methods with dispersion span 0.39 eV, or 23% of r²SCAN+rVV10's value."}, {"quantity": "that top less the same reaction's on the clean face, each from its own reactants apart, in its own cell and at its own best site, which needn't be the same one", "eV": {"r²SCAN+rVV10": 0.24, "HSE06-D3(BJ)": 0.36, "optB88-vdW": 0.17, "rev-vdW-DF2": 0.34, "ωB97M-V": -0.08}, "agreement": "The slab's 5 methods with dispersion disagree on the sign, and span 0.44 eV, or 183% of r²SCAN+rVV10's value."}, {"quantity": "reaction energy with all the products on the surface, from the layer and the gas apart", "eV": {"r²SCAN+rVV10": 0.67, "HSE06-D3(BJ)": 0.65, "optB88-vdW": 0.51, "rev-vdW-DF2": 0.92, "ωB97M-V": 0.2}, "agreement": "The slab's 5 methods with dispersion agree on the sign, and span 0.72 eV, or 107% of r²SCAN+rVV10's value."}, {"quantity": "reaction energy with its last product in the gas, from the layer and the gas apart", "eV": {"r²SCAN+rVV10": 0.88, "HSE06-D3(BJ)": 0.85, "optB88-vdW": 0.77, "rev-vdW-DF2": 1.1, "ωB97M-V": 0.42}, "agreement": "The slab's 5 methods with dispersion agree on the sign, and span 0.68 eV, or 77% of r²SCAN+rVV10's value."}], "states": [{"state": "the reaction's top", "energy_eV": 0.81, "lengths_Å": {"Mo122–N72": 2.87, "Mo122–C138": 2.89}, "height_of_its_Mo_above_the_undisturbed_layer's_highest_heavy_atom_Å": -0.1, "bonded_neighbours_Å": {"N72": "H90 1.01, Si69 1.76, Si59 1.77", "Mo122": "8 C at 1.92 to 2.53", "C138": "O139 1.13"}, "bader_charges_e": {"N72": -1.95, "Mo122": 1.33, "C138": 1.1}, "gap_eV": {"r²SCAN+rVV10": 2.07, "HSE06-D3(BJ)": 2.87}, "dipole_e_Å": -0.42}, {"state": "the products on the surface", "energy_eV": 0.67, "lengths_Å": {"Mo122–N72": 2.56, "Mo122–C138": 5.54}, "height_of_its_Mo_above_the_undisturbed_layer's_highest_heavy_atom_Å": -0.3, "bonded_neighbours_Å": {"N72": "H90 1.02, Si69 1.79, Si59 1.81, Mo122 2.56", "Mo122": "8 C at 1.92 to 2.49, N72 2.56", "C138": "O139 1.13"}, "bader_charges_e": {"N72": -1.92, "Mo122": 1.33, "C138": 1.21}, "gap_eV": {"r²SCAN+rVV10": 2.26, "HSE06-D3(BJ)": 3.08}, "dipole_e_Å": -0.57}, {"state": "the surface without what leaves", "energy_eV": 0.88, "lengths_Å": {"Mo122–N72": 2.55}, "height_of_its_Mo_above_the_undisturbed_layer's_highest_heavy_atom_Å": -0.3, "bonded_neighbours_Å": {"N72": "H90 1.02, Si69 1.79, Si59 1.80, Mo122 2.55", "Mo122": "8 C at 1.92 to 2.49, N72 2.55"}, "bader_charges_e": {"N72": -1.92, "Mo122": 1.33}, "gap_eV": {"r²SCAN+rVV10": 2.23, "HSE06-D3(BJ)": 3.06}, "dipole_e_Å": -0.57}]}, {"sort": "an attack at a lone pair of the inhibitor's O", "equation": "[C₂H₃O₂]* + Mo(cht)(CO)₃ → [C₂H₃O₂]Mo(cht)(CO)₂* + CO", "outcome": "DFT converged a saddle. On the way in between the inhibitors, the potential found no hump that lay above both its own top of the reaction and a level 1.1 eV under the gas.", "doubts": ["Some of these results are doubtful; see the notes after them."], "values": [{"quantity": "energy of the saddle, from the layer and the gas apart", "eV": {"r²SCAN+rVV10": 0.72, "HSE06-D3(BJ)": 0.8, "optB88-vdW": 0.53, "rev-vdW-DF2": 0.92, "ωB97M-V": 0.53}, "agreement": "The slab's 5 methods with dispersion agree on the sign, and span 0.39 eV, or 54% of r²SCAN+rVV10's value."}, {"quantity": "barrier, from the bound precursor to the saddle", "eV": {"r²SCAN+rVV10": 1.58, "HSE06-D3(BJ)": 1.69, "optB88-vdW": 1.59, "rev-vdW-DF2": 1.66, "ωB97M-V": 1.48}, "agreement": "The slab's 5 methods with dispersion span 0.21 eV, or 13% of r²SCAN+rVV10's value."}, {"quantity": "reaction energy with all the products on the surface, from the layer and the gas apart", "eV": {"r²SCAN+rVV10": 0.18, "HSE06-D3(BJ)": 0.17, "optB88-vdW": -0.01, "rev-vdW-DF2": 0.37, "ωB97M-V": -0.18}, "agreement": "The slab's 5 methods with dispersion disagree on the sign, and span 0.55 eV, or 306% of r²SCAN+rVV10's value."}, {"quantity": "reaction energy with its last product in the gas, from the layer and the gas apart", "eV": {"r²SCAN+rVV10": 0.41, "HSE06-D3(BJ)": 0.4, "optB88-vdW": 0.26, "rev-vdW-DF2": 0.57, "ωB97M-V": 0.06}, "agreement": "The slab's 5 methods with dispersion agree on the sign, and span 0.51 eV, or 124% of r²SCAN+rVV10's value."}], "states": [{"state": "the reaction's top", "energy_eV": 0.72, "lengths_Å": {"Mo122–O118": 2.38, "Mo122–C138": 2.79}, "height_of_its_Mo_above_the_undisturbed_layer's_highest_heavy_atom_Å": 0.6, "bonded_neighbours_Å": {"O118": "C116 1.23, Mo122 2.38", "Mo122": "C142 1.91, C140 1.95, C124 2.22, C125 2.25, C126 2.34, C127 2.42, C128 2.62, O118 2.38", "C138": "O139 1.14"}, "bader_charges_e": {"O118": -1.26, "Mo122": 1.4, "C138": 1.07}, "gap_eV": {"r²SCAN+rVV10": 2.32, "HSE06-D3(BJ)": 3.09}, "dipole_e_Å": -0.33}, {"state": "the products on the surface", "energy_eV": 0.18, "lengths_Å": {"Mo122–O118": 2.17, "Mo122–C138": 5.43}, "height_of_its_Mo_above_the_undisturbed_layer's_highest_heavy_atom_Å": 0.3, "bonded_neighbours_Å": {"O118": "C116 1.23, Mo122 2.17", "Mo122": "8 C at 1.92 to 2.52, O118 2.17", "C138": "O139 1.13"}, "bader_charges_e": {"O118": -1.26, "Mo122": 1.42, "C138": 1.2}, "gap_eV": {"r²SCAN+rVV10": 2.41, "HSE06-D3(BJ)": 3.22}, "dipole_e_Å": -0.15}, {"state": "the surface without what leaves", "energy_eV": 0.41, "lengths_Å": {"Mo122–O118": 2.17}, "height_of_its_Mo_above_the_undisturbed_layer's_highest_heavy_atom_Å": 0.3, "bonded_neighbours_Å": {"O118": "C116 1.23, Mo122 2.17", "Mo122": "8 C at 1.93 to 2.51, O118 2.17"}, "bader_charges_e": {"O118": -1.26, "Mo122": 1.42}, "gap_eV": {"r²SCAN+rVV10": 2.38, "HSE06-D3(BJ)": 3.19}, "dipole_e_Å": -0.17}], "positions_Å": {"the reaction's top": "C116 5.91 2.39 15.03; O118 5.84 1.20 15.30; Mo122 6.15 -0.02 17.33; C123 8.51 1.35 18.58; C124 7.46 0.38 19.08; C125 7.49 -1.02 18.83; C126 7.84 -1.61 17.59; C127 8.17 -0.96 16.39; C128 8.47 0.44 16.19; C129 8.53 1.46 17.09; H130 8.30 2.33 19.01; H131 9.51 1.05 18.96; H132 7.02 0.65 20.03; H133 7.10 -1.70 19.58; H134 7.70 -2.68 17.52; H135 8.28 -1.58 15.51; H136 8.58 0.73 15.15; H137 8.66 2.46 16.67; C138 4.02 -0.87 15.76; O139 2.97 -1.25 16.02; C140 4.99 1.21 18.30; O141 4.33 1.88 18.98; C142 4.90 -1.23 18.11; O143 4.18 -1.97 18.64"}, "notes_on_the_results": {"doubts": ["Its saddle wasn't followed down to the reactants and the products."]}}], "not_searched": ["The clean face's reaction N–H* + Mo(cht)(CO)₃ → N–Mo(CO)₃(cht·H)* wasn't searched here."], "rates": {"celsius": [150, 250, 350], "gas_pressure_Pa": 10, "log10_collisions_with_a_site_per_second": [4.2, 4.1, 4.1], "the_whole_molecule": {"vibrations": "estimated", "entropy_of_adsorption_J_per_mol_K_at_250_C_and_1_bar": -192, "desorption": {"log10_prefactor_per_second_at_250_C": 17.9, "arrhenius_activation_energy_eV_at_250_C": {"r²SCAN+rVV10": 0.74, "rev-vdW-DF2": 0.63, "optB88-vdW": 0.95, "HSE06-D3(BJ)": 0.78, "ωB97M-V": 0.84}, "log10_rate_constant_per_second": {"r²SCAN+rVV10": [9.0, 10.8, 11.9], "rev-vdW-DF2": [10.4, 11.9, 12.8], "optB88-vdW": [6.7, 8.8, 10.3], "HSE06-D3(BJ)": [8.6, 10.4, 11.6], "ωB97M-V": [7.9, 9.8, 11.1], "spread": [3.7, 3.1, 2.5]}}, "log10_share_of_sites_taken_if_it_did_not_react": {"r²SCAN+rVV10": [-4.9, -6.6, -7.8], "rev-vdW-DF2": [-6.2, -7.7, -8.7], "optB88-vdW": [-2.5, -4.7, -6.2], "HSE06-D3(BJ)": [-4.4, -6.3, -7.5], "ωB97M-V": [-3.7, -5.7, -7.0], "spread": [3.7, 3.0, 2.5]}}, "reactions": [{"equation": "Mo(cht)(CO)₃ → Mo(cht)(CO)₂* + CO", "vibrations": "calculated and estimated", "over_its_transition_state_from_the_bound_molecule": {"log10_prefactor_per_second_at_250_C": 12.6, "log10_rate_constant_per_second": {"r²SCAN+rVV10": [-7.1, -3.4, -0.8], "rev-vdW-DF2": [-8.9, -4.8, -2.0], "optB88-vdW": [-7.5, -3.7, -1.1], "HSE06-D3(BJ)": [-8.0, -4.1, -1.4], "ωB97M-V": [-4.1, -0.9, 1.2], "spread": [4.8, 3.9, 3.2]}}, "log10_rate_per_site_per_second_if_it_were_the_only_reaction": {"r²SCAN+rVV10": [-12.0, -10.0, -8.6], "rev-vdW-DF2": [-15.1, -12.5, -10.7], "optB88-vdW": [-10.0, -8.4, -7.2], "HSE06-D3(BJ)": [-12.5, -10.4, -8.9], "ωB97M-V": [-7.8, -6.6, -5.8], "spread": [7.3, 5.9, 4.9]}}, {"equation": "[C₂H₃O₂]* + Mo(cht)(CO)₃ → [C₂H₃O₂]Mo(cht)(CO)₂* + CO, where the inhibitor's group is in square brackets", "vibrations": "calculated and estimated", "over_its_transition_state_from_the_bound_molecule": {"log10_prefactor_per_second_at_250_C": 12.7, "arrhenius_activation_energy_eV_at_250_C": {"r²SCAN+rVV10": 1.56, "rev-vdW-DF2": 1.64, "optB88-vdW": 1.57, "HSE06-D3(BJ)": 1.67, "ωB97M-V": 1.46}, "log10_rate_constant_per_second": {"r²SCAN+rVV10": [-5.9, -2.3, 0.1], "rev-vdW-DF2": [-6.8, -3.1, -0.6], "optB88-vdW": [-6.0, -2.4, 0.0], "HSE06-D3(BJ)": [-7.2, -3.4, -0.8], "ωB97M-V": [-4.7, -1.4, 0.9], "spread": [2.5, 2.0, 1.7]}}, "log10_reverse_rate_constant_per_second": {"r²SCAN+rVV10": [6.4, 7.6, 8.4], "rev-vdW-DF2": [6.3, 7.5, 8.4], "optB88-vdW": [6.3, 7.6, 8.4], "HSE06-D3(BJ)": [5.3, 6.7, 7.7], "ωB97M-V": [4.4, 6.0, 7.1], "spread": [2.0, 1.6, 1.3]}, "desorption_of_its_by_product": {"log10_rate_constant_per_second": {"r²SCAN+rVV10": ["at once", "at once", "at once"], "rev-vdW-DF2": ["at once", "at once", "at once"], "optB88-vdW": [12.9, "at once", "at once"], "HSE06-D3(BJ)": ["at once", "at once", "at once"], "ωB97M-V": ["at once", "at once", "at once"]}}, "log10_chance_that_a_colliding_molecule_reacts_before_it_leaves": {"r²SCAN+rVV10": [-14.9, -13.1, -11.8], "rev-vdW-DF2": [-17.3, -15.0, -13.4], "optB88-vdW": [-12.6, -11.3, -10.3], "HSE06-D3(BJ)": [-15.8, -13.9, -12.5], "ωB97M-V": [-12.6, -11.2, -10.2], "spread": [4.7, 3.8, 3.2]}, "log10_rate_per_site_per_second_if_it_were_the_only_reaction": {"r²SCAN+rVV10": [-10.7, -9.0, -7.7], "rev-vdW-DF2": [-13.1, -10.8, -9.3], "optB88-vdW": [-8.5, -7.1, -6.2], "HSE06-D3(BJ)": [-11.7, -9.7, -8.4], "ωB97M-V": [-8.4, -7.1, -6.1], "spread": [4.7, 3.7, 3.2]}}]}}, "run_times": ["annealing of the layer with the learned potential PET-MAD and D3(BJ), 2 runs (121 to 125 atoms): 413 to 1,062 s each on 16 vCPUs (AMD EPYC).", "search for the precursor's poses on the layer with the learned potential PET-MAD and D3(BJ), 2 runs (143 to 147 atoms): 876 to 1,050 s each on 16 vCPUs (AMD EPYC).", "search for the precursor's reaction in the layer with the learned potential PET-MAD and D3(BJ), 4 runs (143 to 147 atoms): 2,189 to 2,991 s each on 16 vCPUs (AMD EPYC).", "r²SCAN+rVV10 relaxation of a molecule in the DFT code, with the learned potential PET-MAD choosing the steps (22 atoms): 38 s on 16 vCPUs (AMD EPYC).", "r²SCAN+rVV10 single point of a molecule in the DFT code, with a search for lower electronic states (22 atoms): 77 s on 16 vCPUs (AMD EPYC).", "r²SCAN+rVV10 relaxation, with the learned potential PET-MAD choosing the steps, 25 runs (121 to 147 atoms): 20 to 598 s each on 16 vCPUs (AMD EPYC, Intel Xeon).", "anneals by molecular dynamics, and relaxations with a learned potential, and not DFT, 6 runs (143 to 147 atoms): 65 to 186 s each on one shared H100.", "r²SCAN+rVV10 single point, with a search for lower electronic states, 18 runs (121 to 147 atoms): 69 to 413 s each on 16 vCPUs (AMD EPYC, Intel Xeon).", "r²SCAN+rVV10 search for a saddle in the DFT code, with the learned potential PET-MAD choosing the steps, 6 runs (143 to 147 atoms): 244 to 2,050 s each on 16 vCPUs (AMD EPYC, Intel Xeon).", "r²SCAN+rVV10 relaxation of a molecule in the DFT code, with the learned potential PET-MAD choosing the steps (2 atoms): 14 s on 8 vCPUs (AMD EPYC).", "r²SCAN+rVV10 single point of a molecule in the DFT code, with a search for lower electronic states (2 atoms): 18 s on 8 vCPUs (AMD EPYC).", "rev-vdW-DF2 single point, with a search for lower electronic states, 3 runs (121 to 141 atoms): 36 to 44 s each on 16 vCPUs (AMD EPYC).", "optB88-vdW single point, with a search for lower electronic states, 3 runs (121 to 141 atoms): 39 to 49 s each on 16 vCPUs (AMD EPYC).", "HSE06-D3(BJ) single point, with a search for lower electronic states, 2 runs (121 to 125 atoms): 14 to 20 s each on one H200.", "ωB97M-V single point, with a search for lower electronic states (125 atoms): 32 s on one H100.", "rev-vdW-DF2 single point of a molecule in the DFT code, with a search for lower electronic states (22 atoms): 23 s on 16 vCPUs (AMD EPYC).", "optB88-vdW single point of a molecule in the DFT code, with a search for lower electronic states (22 atoms): 21 s on 16 vCPUs (AMD EPYC).", "HSE06-D3(BJ) single point of a molecule in the DFT code, with a search for lower electronic states (22 atoms): 9 s on one H200.", "ωB97M-V single point of a molecule in the DFT code, with a search for lower electronic states (22 atoms): 19 s on one H200.", "rev-vdW-DF2 single point of a molecule in the DFT code, with a search for lower electronic states (2 atoms): 12 s on 8 vCPUs (AMD EPYC).", "optB88-vdW single point of a molecule in the DFT code, with a search for lower electronic states (2 atoms): 10 s on 8 vCPUs (AMD EPYC).", "HSE06-D3(BJ) single point of a molecule in the DFT code, with a search for lower electronic states (2 atoms): 11 s on 8 vCPUs (AMD EPYC).", "ωB97M-V single point of a molecule in the DFT code, with a search for lower electronic states (2 atoms): 28 s on 8 vCPUs (AMD EPYC).", "rev-vdW-DF2 single points on 7 structures in the DFT code, with a search for lower electronic states, 2 runs (143 to 147 atoms): 421 to 1,239 s each on 16 vCPUs (Intel Xeon).", "optB88-vdW single points on 7 structures in the DFT code, with a search for lower electronic states, 2 runs (143 to 147 atoms): 240 to 269 s each on 16 vCPUs (AMD EPYC).", "HSE06-D3(BJ) single points on 7 structures in the DFT code, with a search for lower electronic states, 2 runs (143 to 147 atoms): 1,290 to 2,789 s each on 16 vCPUs (AMD EPYC, Intel Xeon).", "ωB97M-V single points on 7 structures in the DFT code, with a search for lower electronic states, 2 runs (143 to 147 atoms): 10,481 to 13,701 s each on 16 vCPUs (Intel Xeon).", "r²SCAN+rVV10 force constants by finite differences in the DFT code, 10 runs (22 to 147 atoms): 50 to 1,071 s each on 16 vCPUs (AMD EPYC, Intel Xeon).", "ωB97M-V single point, with a search for lower electronic states (121 atoms): 24 s on one H200.", "HSE06-D3(BJ) single point, with a search for lower electronic states (141 atoms): 135 s on 16 vCPUs (AMD EPYC).", "ωB97M-V single point, with a search for lower electronic states (141 atoms): 788 s on 16 vCPUs (AMD EPYC)."]}